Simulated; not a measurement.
{"formula": "Ba2W2N5", "space_group": "C2/m", "property": "orbital make-up of the electronic states", "method": {"name": "r²SCAN, with Löwdin's projections of the states", "program": "our DFT code", "known_error": "In our tests on 61 crystals, our DFT code and VASP agreed within 0.05 eV on a centre and 1 point on a share nine times in ten, but another choice of orbitals often changes a share by 10 to 60% of itself, and typically moves a centre by 0.1 eV, or by 0.3 for an early metal's d and 0.7 for a metal's p."}, "notes": ["Our DFT code projects the states on free atoms' orbitals, made orthogonal by Löwdin's method, and our own script averages over energy, so counts and shares are approximate.", "A shell's centre is the mean energy of the middle 80% of its filled states, over all its element's atoms, and its marks are the means around their 10% and 90% points. Its count includes its share of the bonds, so a formally empty shell has one too.", "What a shell has below the lowest energy that is counted, as in the 2s bands of N, O and F, is left out, so its count can be short.", "Energies are from the Fermi level, and states are counted down to −12 eV, or −17 for Ba 5p. A shell may have gaps between its marks, so its centre is a mean and needn't be a level. Weight in a distant band can pull a mark far out, and the centre too.", "Densities of states are of both spins, and are converged to about 5%, except beside narrow peaks and in dips. Those at the Fermi level are averaged over about 0.1 eV, so beside a steep edge they take in its tail.", "The rest of the states lies in shells that aren't named, such as most elements' outer s, or in no orbital, as between the atoms. Most metals' empty p shells aren't projected on, so their neighbours' counts and shares take in part of that weight.", "The empty d shell of Ba is projected on for the shares, and not for the counts.", "The d shell of Ba is wide enough to take in part of the neighbours' states, so its weight at the Fermi level can be too high.", "These states are calculated without spin–orbit coupling, which would split Ba 5p and W 5d."], "values": {"filled_shells": {"Ba 5p": {"electrons_per_atom": 5.9, "centre_eV": -14.22, "lower_mark_eV": -15.5, "upper_mark_eV": -13.3}, "W 5d": {"electrons_per_atom": 3.7, "centre_eV": -5.47, "lower_mark_eV": -7.1, "upper_mark_eV": -1.8}, "N 2p": {"electrons_per_atom": 4.2, "centre_eV": -4.6, "lower_mark_eV": -6.9, "upper_mark_eV": -2.7}}, "states_at_the_fermi_level_per_eV_per_atom": 0.12, "mean_states_per_eV_per_atom_in_ranges_from_the_fermi_level": {"−1.5 to 0 eV": 0.074, "−0.3 to 0 eV": 0.11, "0 to 0.3 eV": 0.32, "0 to 1.5 eV": 0.4}, "shares_at_the_fermi_level_percent": {"W 5d": 69, "N 2p": 19, "Ba 5d": 6, "the rest": 5}, "states_at_the_fermi_level_per_eV_per_atom_of_its_element": {"Ba 5d": 0.033, "W 5d": 0.36, "N 2p": 0.041}}, "structure": {"cell": {"a": 11.655, "b": 3.967, "c": 6.672, "beta": 100.43}, "sites": [["Ba", "4i", 0.4112, 0, 0.6791], ["W", "4i", 0.1486, 0, 0.9007], ["N", "2a", 0, 0, 0], ["N", "4i", 0.1231, 0, 0.6292], ["N", "4i", 0.3235, 0, 0.0252]], "relaxed_in": "r²SCAN", "starting_structure": "a calculated one from the Alexandria database"}, "ground_state": {"method": "r²SCAN", "program": "our DFT code", "energy_above_hull_meV_per_atom": 0, "magnetic_order": "none"}, "notes_on_the_results": {"notes": ["Within 1.5 eV of the Fermi level the density of states, per eV and atom and averaged over about 0.1 eV, is highest (0.88) at the upper end of that range. Unaveraged, it is under 0.002, as in a gap or a very light band, from about −2.26 to −0.91 eV."]}, "run_times": {"this_property": ["Our DFT code, r²SCAN single point with density of states, 2 runs (9 atoms, 600 k-points, 3,240-point k-mesh for the density of states): 32 to 38 s each on 16 vCPUs (AMD EPYC).", "Of these, the runs added for the analysis of the shells (methods run: r²SCAN) used 8.5 vCPU-minutes.", "Of these, the runs added for the analysis of the Fermi level (methods run: r²SCAN) used 10 vCPU-minutes.", "A calculation may also rest on runs that weren't added for it."]}}